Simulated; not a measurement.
{"formula": "RbCaMnCl6", "space_group": "C2", "property": "band gap", "method": {"name": "HSE06, without phonons or spin–orbit coupling", "program": "dft", "known_error": "In our tests on 44 magnetic insulators of 3d metals, HSE06 missed the measured gap, mostly an edge of absorption, by 0.7 eV on average, and was usually too wide."}, "notes": ["The least direct gap is taken within one spin.", "HSE06's band edges were sought on its k-mesh, at points where the ground state's bands lie at or near their edges, and where its own levels pointed to a narrower gap. So a place that symmetry doesn't fix is usually taken from those bands, and is only rough.", "Coordinates of k are in the reciprocal axes of the conventional cell.", "The remaining notes are on the crystal's structure and ground state.", "r²SCAN+U+rVV10 can choose the wrong magnetic order, or give one to a crystal that really has none."], "caution": "The crystal's structure or ground state is in some doubt; see the notes after the results.", "structure": {"cell": {"a": 6.96, "b": 11.091, "c": 7.053, "beta": 92.98}, "sites": [["Rb", "2a", 0, 0, 0], ["Ca", "2b", 0, 0.6766, 0.5], ["Mn", "2b", 0, 0.3269, 0.5], ["Cl", "4c", 0.1383, 0.4759, 0.6922], ["Cl", "4c", 0.1626, 0.1825, 0.6859], ["Cl", "4c", 0.2169, 0.8161, 0.7285]], "relaxed_in": "r²SCAN+U+rVV10 (U = 1.7 eV on Mn)", "starting_structure": "a calculated one from the Alexandria database"}, "values": {"band_gap_eV": 1.94, "gap_type": "indirect, but nearly direct", "valence_top_at": "Γ", "conduction_bottom_at": "zone-boundary point k = (0, 1, 0.5)", "least_direct_gap_eV": 1.96, "least_direct_gap_at": "near k = (0, 0.75, 0.5)", "sizes_of_the_largest_moments_within_atomic_spheres_μB": {"Mn": 3.75}}, "ground_state": {"method": "r²SCAN+U+rVV10", "program": "dft", "energy_above_hull_meV_per_atom": 67, "band_gap_eV": 0.83, "magnetic_order": "ferromagnetic", "kind_of_order_is_decided_in_this_method": false}, "notes_on_the_results": {"notes": ["Both edges belong to the majority spin.", "The remaining notes are on the crystal's structure and ground state.", "The magnetic order is undecided, since the lowest states are too close to rank with confidence."]}, "run_times": {"this_property": ["HSE06 single point with band energies (9 atoms, 30 k-points, bands at 5 k-points, spin-polarised): 41 s on 16 vCPUs (Intel Xeon)."]}}